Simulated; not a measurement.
{"formula": "BaInAlTe4", "space_group": "P4/nbm", "property": "relaxed structure and formation energy", "method": {"name": "r²SCAN+rVV10", "program": "dft", "known_error": "On compounds with a large volume per atom in our tests, it missed measured formation enthalpies by 0.06 eV per atom and volumes by 1.7% on average. Its competing phases and elements may have used one too. Put on one zero, their energies agreed within 0.13 meV per atom in nine of ten, but about one magnetic run in fifty ended in another state."}, "notes": ["A learned potential took the relaxation's first steps, and DFT finished it. No distortion of lower symmetry was looked for, except any that an order of spins or orbitals brings, so the crystal may be unstable against one.", "The values with spin–orbit coupling rest on a further run, with no atom moved. All the others leave it out.", "The hull is built from a list of measured and predicted phases of these elements, in the same method. Most of those were relaxed by a learned potential and then loosely by DFT, which in a few left the potential's cell as it was.", "The formation energy is relative to bcc Ba, fcc In, fcc Al and trigonal Te.", "Our list of phases has no other structure of this formula, so none was compared.", "The gap in r²SCAN+rVV10 is typically 20 to 30% too narrow, by our tests.", "With spin–orbit coupling a gap in r²SCAN+rVV10 is usually too narrow, so it needn't be nearer the real one than the gap without."], "structure": {"origin_choice": 2, "cell": {"a": 8.606, "c": 7.01}, "sites": [["Ba", "2a", 0.25, 0.25, 0], ["In", "2d", 0.75, 0.25, 0.5], ["Al", "2c", 0.75, 0.25, 0], ["Te", "8m", 0.0786, 0.9214, 0.2345]], "relaxed_in": "r²SCAN+rVV10", "before_relaxation": {"source": "a calculated one, made by putting other elements into a structure from the Materials Project or the Crystallography Open Database and relaxing it with the learned potential PET-OMat", "space_group": "P4/nbm", "origin_choice": 2, "cell": {"a": 8.779, "c": 7.073}, "sites": [["Ba", "2a", 0.25, 0.25, 0], ["In", "2d", 0.75, 0.25, 0.5], ["Al", "2c", 0.75, 0.25, 0], ["Te", "8m", 0.0803, 0.9197, 0.2316]]}}, "values": {"formation_energy_eV_per_atom": -1.007, "energy_above_hull_meV_per_atom": 3, "cohesive_energy_eV_per_atom": 3.67, "band_gap_eV": 1.3, "gap_is_direct": false, "least_direct_gap_eV": 1.44, "density_g_per_cm3": 5.05, "volume_Å3_per_atom": 37.08, "magnetic_order": "none", "formation_energy_with_spin_orbit_eV_per_atom": -0.999, "band_gap_with_spin_orbit_eV": 1.04, "least_direct_gap_with_spin_orbit_eV": 1.17, "dimensions_of_bonding": 3, "is_polar": false, "nearest_neighbours_Å": {"Al–Te": 2.66, "In–Te": 2.8, "Ba–Te": 3.59}, "neighbours": {"Ba": "8 Te at 3.59 Å", "In": "4 Te at 2.80 Å [InTe₄ tetrahedron, angles 97 to 116°]", "Al": "4 Te at 2.66 Å [AlTe₄ tetrahedron, angles 104 to 113°]", "Te": "1 Al at 2.66 Å, 1 In at 2.80 Å (Al–Te–In 80°) and 2 Ba at 3.59 Å"}, "shortest_distances_of_other_pairs_Å": {"In–Al": 3.5}, "lowest_mixture_of_other_formulas": [{"formula": "BaAl2Te4", "space_group": "P4/nbm", "share_of_atoms": 0.5, "formation_energy_eV_per_atom": -1.061, "structure_is_from": "the Materials Project"}, {"formula": "BaIn2Te4", "space_group": "Cccm", "share_of_atoms": 0.5, "formation_energy_eV_per_atom": -0.959, "structure_is_from": "the Materials Project"}], "energy_above_that_mixture_meV_per_atom": 3}, "notes_on_the_results": {"notes": ["Through its 8 Te, Ba shares edges with 4 Ba and 4 Al, and corners with 8 In. Through its 4 Te, In shares edges with 2 Al, and corners with 8 Ba. Through its 4 Te, Al shares edges with 4 Ba and 2 In.", "No moments survive from a start with parallel spins.", "The band gap is indirect, from a point near k = (0.11, 0.11, 0) to Z. The least direct gap lies at Γ. Here k is in the reciprocal axes of the conventional cell."]}, "run_times": {"relaxation_and_ground_state": ["The learned potential PET-MAD, first guess at the structure, which DFT may not use (14 atoms): 18 s on 4 vCPUs (AMD EPYC).", "r²SCAN+rVV10 single point, 2 runs (14 atoms): 11 s (3×3×3 k-mesh) and 24 s (16 k-points, spin-polarised) on 4 vCPUs (AMD EPYC).", "r²SCAN+rVV10 relaxation (14 atoms, 16 k-points, 6 steps): 27 s on 4 vCPUs (AMD EPYC).", "r²SCAN+rVV10 relaxation (14 atoms, 72 k-points, 2 steps): 12 s on 16 vCPUs (AMD EPYC).", "r²SCAN+rVV10 single point with band energies (14 atoms, 16 k-points, bands at 27 k-points): 10 s on 16 vCPUs (AMD EPYC).", "r²SCAN+rVV10 single point with band energies, 2 runs (14 atoms, 16 k-points): 19 s (bands at 8 k-points) and 22 s (bands at 16 k-points) on 4 vCPUs (AMD EPYC).", "r²SCAN+rVV10+SOC single point with band energies, 2 runs (14 atoms, 3×3×3 k-mesh): 22 s (bands at 11 k-points) and 26 s (with a search for the band edges over many further k-points) on 16 vCPUs (AMD EPYC).", "Together these used 27 vCPU-minutes."]}}